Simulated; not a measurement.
{"formula": "Ti4VH10", "space_group": "I4/m", "property": "magnetic ground state among collinear orders", "method": {"name": "r²SCAN", "program": "dft", "known_error": "On metals of V to Ni other than oxides and halides in our tests, it told rightly whether a magnet has a net moment or is an antiferromagnet in 82 of 96, made strong magnets' net moments 14% too large on average, and gave moments to 13 of 22 that have no magnetic order. Its competing phases and elements may have used any of our builds. Put on one zero, their energies agreed within 0.13 meV per atom in nine of ten, but about one magnetic run in fifty ended in another state."}, "notes": ["The moments are spins alone, and a site's is that within a sphere whose radius is about 0.4 of its atom's shortest bond.", "The polarisation is averaged over about 0.1 eV.", "Moments that are too large can reverse the polarisation's sign, as they do in iron.", "In our tests r²SCAN made most magnetic metals' net moments too large, a few by over half. A weak moment can be several times too large, and even a large one may not be real."], "caution": "Some of these results are doubtful; see the notes after them.", "structure": {"cell": {"a": 6.94, "c": 4.364}, "sites": [["Ti", "8h", 0.2009, 0.3981, 0], ["V", "2a", 0, 0, 0], ["H", "4d", 0, 0.5, 0.25], ["H", "16i", 0.0978, 0.197, 0.2468]], "relaxed_in": "r²SCAN", "starting_structure": "a calculated one from the Alexandria database"}, "values": {"magnetic_order": "ferromagnetic", "kind_of_order_is_decided_in_this_method": true, "net_moment_μB_per_formula_unit": 2.61, "magnetisation_T": 0.29, "site_moments_μB": {"Ti": 0.14, "V": 1.28}, "spin_polarisation_at_fermi_level_percent": 25, "list_of_orders": [{"order": "parallel spins", "energy_meV_per_magnetic_atom": 0}, {"order": "spins opposed in none of the V–V pairs at 4.36 Å, 1/4 at 5.37 Å and half at 6.94 Å", "energy_meV_per_magnetic_atom": 16.6}, {"order": "spins opposed in none of the V–V pairs at 4.36 Å, half at 5.37 Å and all at 6.94 Å", "energy_meV_per_magnetic_atom": 24}, {"order": "spins opposed in none of the V–V pairs at 4.36 Å, all at 5.37 Å and none at 6.94 Å", "energy_meV_per_magnetic_atom": 32}, {"order": "spins opposed in all of the V–V pairs at 4.36 Å, half at 5.37 Å and all at 6.94 Å", "energy_meV_per_magnetic_atom": 35}]}, "ground_state": {"method": "r²SCAN", "program": "dft", "energy_above_hull_meV_per_atom": 10}, "notes_on_the_results": {"notes": ["By their coarse meshes of k-points, the list's energies can be several meV off.", "This is the lowest state found from seven collinear starts. The list's distances and energies, per V, are from rougher runs with fewer k-points, on the structure relaxed from parallel spins. With the two compared states relaxed and with the full k-points, the best other state (spins opposed in none of the pairs at 4.36 Å, half at 5.37 Å and all at 6.94 Å) lies 7.9 meV per V higher. The list leaves out further states, from +40 up.", "The best other state, which lay at +24 meV per V in the rougher runs, has relaxed into a structure that differs from the ground state's by a strain of up to 1.9%. A start with parallel spins that is relaxed from there reaches no clearly lower form."]}}